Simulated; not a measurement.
{"material": "amorphous Si₈₄Ca₉B₇ oxide", "nominal_atomic_percent": {"B": 2.43, "Ca": 3.13, "O": 65.22, "Si": 29.22}, "how_its_cells_were_made": "The learned potential PET-MAD-S 1.6 cooled 6 melts of about 99 atoms (starting temperature 4300 to 4500 K) at 120 K/ps, with its pressure corrected to DFT's, to 45% of their starting temperature, and then to 300 K in a few ps. VASP, in r²SCAN+rVV10 without spin, then relaxed each glass's atoms and volume at 0 K. Springs kept the hot anions from pairing. So fast a quench leaves more disorder than a real glass has, and the composition may really crystallise or unmix.", "cell": "Number 3 of 6. One cell's values scatter about the glass's.", "atoms_in_the_cell": {"B": 4, "Ca": 3, "O": 65, "Si": 28}, "structure": {"method": "A learned potential's quench, last relaxed in r²SCAN+rVV10 by our DFT code.", "cubic_cell_side_angstrom": 11.447, "positions_angstrom": {"B": [[8.09, 7.32, 10.92], [2.57, 0.99, 0.29], [6.52, 1.37, 5.16], [0.35, 1.68, 7.59]], "Ca": [[6.82, 1.22, 2.04], [8.76, 10.39, 10.98], [6.58, 1.7, 9.97]], "O": [[8.6, 8.21, 10.03], [5.52, 6.85, 1.86], [8.17, 6.61, 7.94], [10.34, 5.55, 0.52], [1.51, 5.33, 0.7], [3.98, 7.77, 6.85], [7.3, 0.47, 4.4], [4.05, 9.08, 1.98], [5.84, 2.66, 0.54], [1.64, 10.19, 3.41], [9.26, 0.02, 6.2], [11.42, 3.08, 3.85], [7.44, 7.57, 3.31], [0.94, 7.9, 4.23], [0.22, 1.15, 6.32], [7.91, 5.48, 1.72], [4.57, 7.84, 4.21], [3.01, 6.72, 2.36], [0.85, 1.07, 2.23], [6.79, 10.83, 6.66], [11.31, 10.08, 5.37], [0.6, 3.01, 7.72], [9.91, 2.21, 1.96], [4.71, 2.48, 2.81], [8.13, 5.99, 10.67], [1.67, 0.74, 10.82], [7.35, 3.06, 8.44], [2.02, 4.47, 3.17], [10.54, 7.79, 8.27], [3.33, 9.92, 8.33], [8.74, 3.53, 0.05], [9.96, 8.09, 3.34], [4.1, 9.76, 10.86], [0.84, 4.74, 5.64], [7.67, 7.87, 0.67], [0.51, 5.56, 8.14], [2.9, 11.31, 1.28], [10.76, 1.94, 10.89], [5.26, 3.73, 6.97], [3.92, 4.47, 1.31], [5.64, 11.07, 1.22], [0.47, 7.0, 10.36], [5.84, 9.53, 8.81], [1.68, 7.92, 8.12], [3.2, 2.13, 0.57], [2.89, 0.92, 3.83], [8.32, 9.2, 7.72], [11.19, 5.71, 3.47], [7.16, 2.29, 5.87], [0.23, 0.85, 8.65], [3.4, 3.14, 5.15], [10.47, 0.67, 4.02], [4.22, 5.58, 5.4], [8.83, 6.97, 5.45], [2.77, 4.45, 7.34], [7.75, 11.28, 9.23], [8.26, 9.51, 4.75], [5.18, 1.24, 5.01], [4.78, 0.47, 9.49], [6.32, 7.06, 6.05], [0.29, 7.48, 1.57], [2.27, 9.43, 5.95], [7.58, 4.73, 6.25], [8.32, 1.0, 0.33], [10.84, 10.76, 10.69]], "Si": [[8.96, 7.92, 8.43], [8.8, 5.08, 0.4], [8.64, 8.04, 4.26], [2.05, 0.12, 2.74], [3.94, 4.22, 6.24], [4.52, 10.38, 9.36], [4.31, 7.63, 2.63], [11.34, 7.29, 3.14], [9.47, 2.12, 0.38], [7.15, 10.27, 8.17], [11.04, 1.78, 3.01], [6.87, 3.45, 7.01], [2.62, 5.24, 1.87], [4.34, 10.25, 0.92], [0.12, 0.64, 10.26], [2.82, 8.77, 7.34], [1.2, 9.4, 4.77], [7.7, 6.3, 6.43], [1.16, 4.42, 7.2], [4.02, 2.0, 4.21], [0.47, 7.06, 8.73], [4.46, 2.96, 1.23], [10.71, 0.13, 5.53], [0.66, 4.51, 4.06], [4.77, 7.08, 5.63], [7.93, 10.87, 5.52], [0.29, 6.36, 0.38], [7.13, 6.9, 1.9]]}}, "density": {"method": "The volume that VASP's r²SCAN+rVV10 gave after the learned potential's quench.", "known_error": "It was 4% from the measured density (root mean square) in 45 oxide glasses and dense films.", "g_per_cm3": 2.2}, "thermal_conductivity": {"method": "Calculated by the harmonic theory of Allen and Feldman, in r²SCAN+rVV10 without spin, by our plane-wave PAW DFT code. That relaxed the cell's atoms again at its volume, to 0.003 eV/Å, and found its force constants by perturbation theory, at 500 eV and Γ. They were interpolated to 4×4×4 wavevectors, with the long-ranged forces of the Born charges. A mode's diffusivity sums its couplings to the others by the heat flux, and we gave that sum's delta function a Gaussian's standard deviation of 1.5 meV, which is four spacings of the lower half of the modes. The modes have Bose–Einstein statistics, and the structure is frozen at every temperature. Anharmonicity, the long free paths of sound waves, any electrons' heat and a film's interfaces are left out.", "known_error": "It usually reads low, and it failed its check on films. For about 55 bulk oxide glasses at room temperature, it gave a median 0.8 of the measured value, and 0.65 to 1.1 for eight in ten. About a quarter of those were measured as diffusivities, which we multiplied by our own heat capacities. For 19 oxide and nitride films the median was 0.8 too, but that range was 0.5 to 1.6, and it predicted the changes between one laboratory's films no better than assuming none. In–Zn and In–Ga–Zn oxides read 0.45 to 0.75, and no oxide of Hf or Zr could be checked. Other temperatures are nearly unchecked, and the cold values can be much lower still, as Si₃N₄'s was at 100 K.", "at_300_k_w_per_m_k": 0.832, "along_x_y_and_z_at_300_k_w_per_m_k": [0.75, 0.887, 0.86], "by_temperature_w_per_m_k": {"100 K": 0.423, "150 K": 0.582, "200 K": 0.693, "250 K": 0.773, "300 K": 0.832, "400 K": 0.913, "500 K": 0.964, "600 K": 0.998}}, "dielectric_response": {"method": "Perturbation theory in r²SCAN+rVV10 by our DFT code, on a shifted 2×2×2 mesh, with the ions' part from the harmonic modes at Γ. One soft mode can dominate that part in a cell.", "known_error": "These weren't themselves checked against measurements. In 356 oxide cells both constants were a median 2% above those of a method in VASP, whose static constant erred by about 25% against measured oxides. That one was 1.6 to 1.8 times too high for five of nine films with much La or Zr, and only 0.4 to 0.6 of the four highest measured constants, those of Nb₂O₅, SrTa₂O₆, LaLuO₃ and a bismuth borate.", "electronic_dielectric_constant": 2.19, "static_dielectric_constant": 4.24, "mean_born_charges_e": {"B": 2.24, "Ca": 2.22, "O": -1.64, "Si": 3.24}}, "run_times": ["r²SCAN+rVV10 relaxation, perturbation theory with a field and Allen–Feldman sums in our DFT code (100 atoms): 402 s on 16 vCPUs (AMD EPYC)."]}